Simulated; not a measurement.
{"formula": "GaN", "space_group": "P6_3mc", "property": "point defect", "of": {"defect": "interstitial F"}, "method": {"name": "HSE06 supercell at one k-point, with the atoms relaxed from where r²SCAN left them after a search in PBEsol, and corrected for its size, with r²SCAN's changes of energy in a larger supercell of 140 atoms", "program": "VASP 6.6.1, with our DFT code for the band gap and the permittivities, and pydefect 0.10.1 for the correction", "known_error": "This sort of defect wasn't checked systematically, but donors' levels deeper than 0.1 eV were 0.3 eV from measured ones on average, and anion vacancies' 0.5 eV; those tests had no larger supercell and no relaxation in the hybrid. This method failed a later check on impurities of many sorts, though it would have passed without the cases in Ge. It missed 11 of 52 measured levels, and we allowed at most a fifth. With each missed one put at a band edge, it was off by 17% of the gap on average, and a guess of mid-gap by 24%. That leaves out 54 more, which it hadn't settled or hadn't been run for. Of the 33 in hosts other than Ge it missed 2, and was off by 9%, against that guess's 24%."}, "notes": ["Charges from +1 to −1 were calculated, in a supercell of 72 atoms whose images lie 9.5 Å apart. There, at one mean-value k-point, away from Γ, VASP relaxed eleven defect structures with PBEsol, and then, with r²SCAN, the best at each charge that the defect held. A relaxation stops, often at its first step in the second functional, once it is predicted to gain under 4 meV more in the first or 8 meV in the second, and that gain is counted. One that runs out of steps may have up to 50 meV left. The size correction (after Kumagai and Oba) uses a static permittivity of 9.6 to 10.6 by axis.", "Each charge's spin was chosen in PBEsol, at a k-point that splits degenerate levels, so a higher one may be the true one. Only the nearest neighbours are listed, so longer bonds may be left out.", "The remaining notes are on the crystal's structure and ground state.", "The gap in r²SCAN is typically 20 to 30% too narrow, by our tests."], "caution": "Some of these results are doubtful; see the notes after them.", "structure": {"cell": {"a": 3.183, "c": 5.183}, "sites": [["Ga", "2b", "1/3", "2/3", 0], ["N", "2b", "1/3", "2/3", 0.3768]], "relaxed_in": "r²SCAN", "starting_structure": "a calculated one from the Materials Project"}, "values": {"host_band_gap_eV": 3.2, "stable_charges": [1, -1], "transition_levels": [{"charges": "+1/-1", "above_valence_band_eV": 0.68, "below_conduction_band_eV": 2.52}]}, "ground_state": {"method": "r²SCAN", "program": "our DFT code", "energy_above_hull_meV_per_atom": 0, "magnetic_order": "none"}, "notes_on_the_results": {"notes": ["VASP then relaxed the perfect cell and three of the defect's structures in HSE06, on the same lattice. The perfect cell's atoms hardly moved. The valence-band top is the perfect cell's highest level, moved by r²SCAN's step from its k-point to the true top, and the gap of 3.2 eV is HSE06's by our DFT code.", "With r²SCAN, VASP also relaxed the states that are stable or nearly so in a larger supercell, of 140 atoms whose images lie 12.2 Å apart, and corrected them likewise. That changed their energies by +0.05 eV at +1, +0.08 eV at 0 and −0.05 eV at −1. HSE06 wasn't run in that cell, and its energies at those charges are given the same changes.", "As the Fermi level rises through the gap, the defect's charge goes from +1 to −1. (+1/−1) lies 0.68 eV above the valence-band top and 2.52 eV below the conduction-band bottom. It takes more than one electron at once (negative U), and there the charge 0 lies 0.29 eV higher.", "Counting from the valence-band top, the study from r²SCAN's energies, in the same gap, has (+1/−1) at 0.57 eV.", "At a charge of −1, it has 3 Ga at 1.98 Å and 3 N at 2.29 Å. At a charge of +1, it has 1 N at 1.56 Å and 1 Ga at 1.87 Å.", "The defect's own relaxation in HSE06 gained 0.05 eV at +1, 0.02 eV at 0 and 0.00 eV at −1.", "The following capture's numbers are only for information, and aren't settled, since one of its two states isn't counted as stable. At a charge of 0 the defect can capture an electron from the conduction-band bottom, which frees 2.81 eV. The atoms then move, by 4.7 amu^½ Å in mass-weighted distance, and give 1.91 eV to phonons, so the emission peaks at 0.90 eV. Of that relaxation, 0.18 eV is the correction for the cell's size, mostly for the ions' polarisation beyond it. The motion and its forces are only those within the cell. By the forces that set off that motion, the phonons' mean energy is 37 meV, and so the Huang–Rhys factor is 52. That makes the band 0.62 eV wide at half its height in the cold, and 0.80 eV at 300 K. The two states' parabolas cross 0.11 eV up, which is the classical barrier to capture without light. Any error in HSE06's gap passes into these energies. This capture is at the level (0/−1), 0.39 eV above the valence-band top and 2.81 eV below the conduction-band bottom. That isn't among the levels above, since the state at a charge of 0 misses being stable by 0.29 eV where it comes nearest. In that state, with one unpaired electron and 73% of the atoms' spin on one N, it has 3 Ga at 1.86 to 2.15 Å and 1 N at 2.25 Å.", "HSE06 often makes so wide a gap too narrow, by a few tenths of an eV or, in the widest, by over 2 eV, so levels may lie further from one edge or both than is given, and one just inside the true gap may be missed."]}, "run_times": {"this_property": ["Our DFT code, r²SCAN single point (4 atoms, 245 k-points): 5 s on 4 vCPUs (AMD EPYC).", "Our DFT code, HSE06 single point (4 atoms, 245 k-points): 9 s on 16 vCPUs (AMD EPYC).", "Our DFT code, r²SCAN single point with band energies (4 atoms, 486 k-points, bands at 4 k-points): 3 s on 4 vCPUs (AMD EPYC).", "Our DFT code, r²SCAN DFPT Γ-point phonons, permittivity and Born charges with their ground state (4 atoms, 486 k-points, 486-point k-mesh for the density and further k-points of its own for the field's response): 17 s on 4 vCPUs (AMD EPYC).", "pydefect, finite-size charge corrections, 25 runs: 2 to 3 s each on 4 vCPUs, summing to 54 s.", "Its runs, timed or not, include those on the perfect crystal, and the semilocal search for the defect's structures."]}}